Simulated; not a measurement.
{"formula": "SrAl2O4", "space_group": "P6_3", "property": "band gap under pressure", "method": {"name": "r²SCAN, from cells of slightly less and more volume with the shape and atoms relaxed, at 0 K", "program": "dft", "known_error": "In our tests of r²SCAN on nine mostly stiff crystals without moments, the gap's dE/d ln V was on average 1.0 eV from the measured one and its dE/dP 7 meV per GPa, though a soft crystal's error per GPa can be many times that."}, "notes": ["The remaining notes are on the crystal's structure and ground state.", "A real form can lie above another if it is made at high pressure or temperature. DFT can also misrank two forms, as r²SCAN puts rutile above anatase, and hcp Co above bcc.", "The gap in r²SCAN is typically 20 to 30% too narrow, by our tests."], "caution": "The crystal's structure or ground state is in some doubt; see the notes after the results.", "values": {"gap_slope_with_pressure_meV_per_GPa": 56.2, "gap_slope_with_log_volume_eV": -4.88, "least_direct_gap_slope_with_log_volume_eV": -4.88, "hydrostatic_bulk_modulus_GPa": 86.9}, "structure": {"cell": {"a": 8.903, "c": 8.402}, "sites": [["Sr", "2a", 0, 0, 0], ["Sr", "2b", "1/3", "2/3", 0.0166], ["Sr", "2b", "1/3", "2/3", 0.4787], ["Al", "6c", 0.016, 0.3392, 0.3125], ["Al", "6c", 0.02, 0.3364, 0.7049], ["O", "6c", 0.0937, 0.5515, 0.2401], ["O", "6c", 0.0945, 0.3676, 0.5083], ["O", "6c", 0.1112, 0.2309, 0.2207], ["O", "6c", 0.2083, 0.4183, 0.8214]], "relaxed_in": "r²SCAN", "starting_structure": "a calculated one from the Materials Project"}, "ground_state": {"method": "r²SCAN", "program": "dft", "energy_above_hull_meV_per_atom": 7, "band_gap_eV": 4.8, "magnetic_order": "none"}, "notes_on_the_results": {"notes": ["With 2% less and more volume (steps of 0.02 in ln V), and the shape and atoms relaxed, the pressure changes by +1.81 and −1.66 GPa, which is a bulk modulus of 86.9 GPa. Each 1% of volume changes a by 0.27% and c by 0.46%.", "The r²SCAN gap changes by +98 meV when squeezed and by −97 meV when stretched, so dE/d ln V is −4.88 eV and dE/dP is 56.2 meV per GPa.", "The gap stays direct, so the least direct gap has nearly the same slope.", "The remaining notes are on the crystal's structure and ground state.", "The crystal lies 7 meV per atom above another structure of this formula, a measured one (COD 2002284) in space group P2_1."]}, "run_times": {"this_property": ["r²SCAN relaxation in a fixed cell, 5 runs (42 atoms, 5×5×5 k-mesh): from 46 s (4 steps) to 3.2 min (6 steps) on 16 vCPUs (AMD EPYC), summing to 8.7 min.", "r²SCAN single point with band energies, 3 runs (42 atoms, 3×3×3 k-mesh, bands at 21 k-points): 38 to 43 s each on 16 vCPUs (AMD EPYC), summing to 2.0 min.", "Together these used 2.9 vCPU-hours."]}}